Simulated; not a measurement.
{"formula": "FeTe2", "space_group": "Pnnm", "property": "surface energy and band edges", "of": {"face": "(0 1 0)", "termination": "Te, with Fe at 0.86 Å beneath it as cut"}, "method": {"name": "r²SCAN on a slab, with HSE06 for the band edges that are marked so", "program": "dft", "known_error": "In our tests on ten faces, ionisation energies were on average 0.4 eV off in HSE06 and 0.8 in r²SCAN, and up to 1.1 and 1.7 too low (MgO), and seven faces' affinities 0.3 and 0.4 eV off on average, and up to 0.9 and 1.2; the surface energy is untested."}, "notes": ["The slab has no spin, so any moment that Fe would take up at the face is left out.", "The band edges given are the crystal's own.", "The surface stress is rough: in our test on one face of a metal, it went from 0.8 to 1.9 N/m with the mesh and the thickness.", "The cut breaks 9.8 Fe–Te (2.55 Å) bonds per nm², for the two new faces together.", "The slab is bare and stoichiometric. A learned potential (PET-OMat) chose its cut and starting positions, from which r²SCAN relaxed it, with its middle held. A reconstruction may have been missed.", "The values leave out spin–orbit coupling."], "caution": "Some of these results are doubtful; see the notes after them.", "structure": {"cell": {"a": 5.246, "b": 6.246, "c": 3.88}, "sites": [["Fe", "2a", 0, 0, 0], ["Te", "4g", 0.2241, 0.363, 0]], "relaxed_in": "r²SCAN", "starting_structure": "a calculated one from the Materials Project", "slab": {"atoms": 24, "thickness_A": 25.0, "surface_cell": {"a": 3.88, "b": 5.25, "gamma": 90.0}}}, "values": {"surface_energy_J_per_m2": 0.95, "ionisation_energy_eV": 4.73, "electron_affinity_eV": 4.3, "ionisation_energy_hse06_eV": 4.78, "electron_affinity_hse06_eV": 3.69, "work_function_eV": 4.81, "gap_at_face_eV": 0.0, "tensile_surface_stress_averaged_over_directions_N_per_m": 0.7, "outer_atoms_move_out_from_slab_middle_A": {"Te": 0.07}}, "ground_state": {"method": "r²SCAN", "program": "dft", "energy_above_hull_meV_per_atom": 25, "magnetic_order": "none"}, "notes_on_the_results": {"notes": ["The face has states of its own at the Fermi level. Moments or a larger reconstruction could open a gap and lower the energy.", "The band edges in HSE06 rest on its gap for the crystal, of 1.09 eV. If this gap lies between the filled and the empty d levels of Fe, HSE06 may overstate it, since in pyrite it sets such levels over 1 eV farther apart than GW does (Zhang and Jiang, 2021, Front. Chem. 9, 747972).", "HSE06 was run on a mesh that is coarse for a slab with no gap, so its band edges are less sure.", "The remaining notes are on the crystal's structure and ground state.", "In r²SCAN, a gap as narrow as this crystal's is often half the real one, or less."]}, "run_times": {"this_property": ["The learned potential PET-OMat, first guess at the structure, which DFT may not use (6 atoms): 7 s on 4 vCPUs (Intel Xeon).", "The learned potential PET-OMat, screening and relaxations of candidate slabs, 3 runs (at most 128 atoms): from 23 s (1 face) to 3.5 min (14 faces) on 16 vCPUs, summing to 4.3 min.", "r²SCAN relaxation in a fixed cell, 11 runs (cell with vacuum): from 26 s (18 atoms, 30 k-points, 6 steps) to 93 s (24 atoms, 60 k-points, 5 steps) on 16 vCPUs (AMD EPYC), summing to 8.2 min.", "r²SCAN single point, 12 runs: from 14 s (6 atoms, 1,694 k-points) to 89 s (24 atoms, 154 k-points, cell with vacuum) on 16 vCPUs (AMD EPYC), summing to 7.8 min.", "r²SCAN single point, 4 runs: from 10 s (6 atoms, 275 k-points) to 39 s (18 atoms, 24 k-points, cell with vacuum) on 4 vCPUs (AMD EPYC), summing to 1.8 min.", "r²SCAN single point with band energies (42 atoms, 25 k-points, bands at 16 k-points, cell with vacuum): 59 s on 16 vCPUs (AMD EPYC).", "r²SCAN single point with band energies, 2 runs (6 atoms, bands at 1 k-point): 7 s (175 k-points) and 8 s (180 k-points) on 4 vCPUs (AMD EPYC).", "HSE06 single point with band energies (6 atoms, 175 k-points, bands at 8 k-points): 24 s on 16 vCPUs (AMD EPYC).", "HSE06 single point, 4 runs (cell with vacuum): from 11 min (18 atoms, 24 k-points) to 49 min (36 atoms, 9 k-points) on 16 vCPUs (AMD EPYC), summing to 99 min.", "Together these used 32 vCPU-hours.", "These runs were for 4 cuts of its faces together."]}}